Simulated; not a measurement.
{"subject": "A step of wet etching: the Si–O bond of Si(OH)₃–OSO₂OH, attacked in water by OH⁻, with 3 further water molecules", "context": "The cluster is a free molecule that stands for one site of SiO₂ in sulfuric acid, with no lattice to hold it. The etchant is met in TMAH, KOH and ammonia baths. Clusters and etchants are crossed systematically, so this needn't be a workable etch, and one step's rate isn't a film's etch rate.", "cluster_smiles": "O=S(=O)(O)[O:2][Si:1](O)(O)O", "etchant_smiles": "[OH-:3]", "numbered_atoms": "1 is the centre, 2 leaves it, and 3 or an atom like it attacks. Protons on N, O, S and halogens are free to move, so the names are of the starting forms.", "total_charge": -1, "method": {"search": "A learned potential (OrbMol-v2), with a correction for the solvent that we fitted to DFT, searched at random for the complexes, intermediates and saddles, with protons passing directly or by way of the other molecules. It kept only paths on which the named etchant breaks the named bond, though a water may bind the centre too, and which leave the cluster's other bonds whole. So an attack by another of the molecules, on another bond or on a capping group may be faster. Most of that search ran on a quicker network that we taught to copy the potential, which then refined the lowest. All structures are closed shells, so no path by way of radicals, or of the solid's own electrons and holes, was searched.", "structures_and_vibrations": "B3LYP-D4 in PySCF, in a C-PCM continuum of water with SMD's radii (but at least 2 Å for metals), then converged the lowest candidates, followed each saddle downhill to both its ends by relaxations in short steps, and gave the vibrations, by differences of its forces. Its basis is def2-SVP on H to F, and def2-TZVP on heavier atoms without the main groups' f functions, with diffuse functions on N, chalcogens and halogens. Every structure, vibration and energy here is from DFT or beyond. ", "energies": "Final energies are single points by PySCF, in the def2-TZVPD basis with density fitting, in SMD's continuum of water at 25 °C, with SMD18's radii for Br and I and at least 2 Å for each metal. Elements past Kr have def2's scalar-relativistic core potentials, and there is no other relativity, no spin–orbit coupling and no counterpoise correction. The second continuum is C-PCM, with 1.2 times the van der Waals radii (1.32 Å for H, and at least 2.4 Å for metals) and no surface tensions. The values in a vacuum are on the same structures. There most ions with two or more negative charges don't bind their last electrons, which only the basis holds in. CCSD(T) is a composite estimate of its basis limit in a vacuum, with ωB97M-V's solvation energy added: Hartree–Fock in quadruple zeta, MP2's correlation extrapolated from triple and quadruple zeta (both by PySCF), and Psi4's DLPNO-CCSD(T) less its local MP2 in triple zeta, with its normal cut-offs, but for a tight one on pairs and looser ones on triples. The bases are jun-cc-pV(n+d)Z for H, B to F and Al to Cl, cc-pwCVnZ for the d block, and aug-cc-pwCVnZ less its highest diffuse shell for the heavier p block, with core potentials from Cu on. The d block's outer cores and the heavier p block's d shells are correlated, and other cores are frozen. On 14 small reactions of ours, the local approximation was 0.014 eV (0.6% of their mean size) from canonical CCSD(T) on average, and at most 0.04 eV (3%), and bound every complex a little too weakly.", "charges_and_bond_orders": "Charges, Wiberg's bond orders (both in intrinsic atomic orbitals) and frontier levels are ωB97M-V's in SMD. Atoms are numbered by their lines in that point's own structure, and angles are in degrees.", "free_energies": "A free energy adds to each method's energy the zero-point and thermal terms of a rigid rotor and harmonic oscillator, with Grimme's free-rotor entropy for soft modes, at 1 mol/L. Each state is the lowest arrangement that was found for it, with no symmetry number or entropy of conformers, so values are for one bond. Changes of conformer and of hydrogen bonds, the moves of protons away from an intermediate's centre or within the reactants' and products' complexes, and a metal's uptake of water are all taken to be fast.", "barriers_and_rates": "The barrier is the largest rise in free energy along the path, from the separate reactants, their complex, or any intermediate that is reached before that rise's top. B3LYP-D4, with estimated thermal terms, judges which minima off the path are so reached. But where such a minimum seemed deep enough to raise the barrier, and its way in lay within about 30 kJ/mol of that top, ωB97M-V at 25 °C settles it for all methods. Every method's barrier is along the path that is lowest by ωB97M-V, which needn't be its own lowest. Rates are Eyring's, with no tunnelling or recrossing. The continuum is that of pure water at 25 °C at every temperature, which is a rough stand-in for a hot or concentrated bath, and its own entropy is counted in the energy. Bringing molecules together costs a gas's entropy here, so a barrier from the separate reactants probably grows too fast with temperature, by roughly 15 kJ/mol in 100 K, and these rates give no reliable activation energy."}, "known_errors": "These calculations missed their check against measurements, in every method. On 31 measured rates of molecules in water, ωB97M-V's barriers are 13 kJ/mol (17%) off on average, which is over a hundredfold in rate. It orders 49 of 53 clearly different pairs of molecules' rates rightly, but its differences are about as far off as the measured ones are large. Against 19 etch rates of Si, Ge and their compounds, each taken as one site's barrier, it's 27 kJ/mol (30%) off, and orders only 16 of 21 clear pairs rightly, so it doesn't predict selectivities. Its 22 activation energies are 30 kJ/mol (51%) too low on average. No molecule tested an oxidation, fluoride's attack on Si, or any bond of Si or Ge but Si–O, and nothing tested HfO₂, ZrO₂, a low-k film or any III–V compound but AlN. For Si–O bonds, ωB97M-V's barriers are 13 kJ/mol (19%) too high on average for four methylsiloxanes with H₃O⁺ and OH⁻, but 30 (30%) too low against six etch rates of silica. Water's own path also runs in such a bath, so a barrier above water's doesn't mean that this etchant slows the step. In our own tests, three new searches in place of the one, with an earlier and less thorough way of following them up, moved 102 barriers by 4 kJ/mol (6%) on average, 13 of them by over 10, and by at most 26. Converging and vibrating the structures again in a triple-zeta basis on every atom moved 21 smaller cases' barriers by 1.2 kJ/mol (1.4%) on average, and by at most 4. The forces leave out the grid's response. Adding it, on a finer grid, moved 34 structures' free energies by 0.3 kJ/mol on average (0.4% of a typical barrier), and by at most 3.", "separate_reactants": {"about": "The zero of every level is the cluster alone at 1 mol/L, and the etchant together with its waters at 1 mol/L, each in the continuum.", "cluster": {"centre": "Si6", "centre's_charge": 1.98, "centre's_neighbours": [{"atoms": "Si6–O5", "group": "O(S), which leaves", "length_ang": 1.697, "bond_order": 0.59, "charge": -0.93, "hydrogen_bonds_accepted": 0}, {"atoms": "Si6–O7", "group": "OH", "length_ang": 1.628, "bond_order": 0.76, "charge": -0.89, "hydrogen_bonds_accepted": 1, "angle_from_the_leaving_atom": 99}, {"atoms": "Si6–O8", "group": "OH", "length_ang": 1.611, "bond_order": 0.8, "charge": -0.9, "hydrogen_bonds_accepted": 0, "angle_from_the_leaving_atom": 112}, {"atoms": "Si6–O9", "group": "OH", "length_ang": 1.609, "bond_order": 0.8, "charge": -0.9, "hydrogen_bonds_accepted": 0, "angle_from_the_leaving_atom": 107}], "highest_filled_eV": -11.837, "lowest_empty_eV": 0.48}, "etchant_with_its_waters": {"molecules": "OH⁻ + 3 H₂O", "highest_filled_eV": -9.85}}, "mechanism": "associative: the centre takes a new group, and the bond breaks afterwards", "lowest_path_found": [{"point": "the reactants' complex", "molecules": "SiH₃SO₇⁻ + 4 H₂O", "free_energy_at_25_C_kJ_per_mol": {"ωB97M-V": -138.0, "PBE0-D3(BJ)": -139.7, "r²SCAN-D4": -137.6, "LC-ωPBE-D3(BJ)": -134.1, "ωB97M-V in C-PCM": -142.6}, "energy_without_thermal_terms_by_ωB97M-V_kJ_per_mol": -213.2, "centre": "Si6", "centre's_charge": 1.93, "centre's_neighbours": [{"atoms": "Si6–O5", "group": "O(S), which leaves", "length_ang": 1.687, "bond_order": 0.62, "charge": -0.96, "hydrogen_bonds_accepted": 0}, {"atoms": "Si6–O7", "group": "OH", "length_ang": 1.622, "bond_order": 0.78, "charge": -0.95, "hydrogen_bonds_accepted": 0, "angle_from_the_leaving_atom": 109}, {"atoms": "Si6–O8", "group": "OH", "length_ang": 1.619, "bond_order": 0.79, "charge": -0.94, "hydrogen_bonds_accepted": 0, "angle_from_the_leaving_atom": 110}, {"atoms": "Si6–O9", "group": "OH", "length_ang": 1.618, "bond_order": 0.79, "charge": -0.94, "hydrogen_bonds_accepted": 0, "angle_from_the_leaving_atom": 105}]}, {"point": "saddle 1", "what": "Between the two ends of its descents, Si6–O12 forms.", "unstable_mode_per_cm": "143i", "that_mode_mostly_changes": ["Si6–O12"], "free_energy_at_25_C_kJ_per_mol": {"ωB97M-V": -101.7, "PBE0-D3(BJ)": -95.3, "r²SCAN-D4": -97.1, "LC-ωPBE-D3(BJ)": -94.5, "ωB97M-V in C-PCM": -104.2}, "energy_without_thermal_terms_by_ωB97M-V_kJ_per_mol": -184.0, "centre": "Si6", "centre's_charge": 1.89, "centre's_neighbours": [{"atoms": "Si6–O5", "group": "O(S), which leaves", "length_ang": 1.729, "bond_order": 0.58, "charge": -0.95, "hydrogen_bonds_accepted": 0}, {"atoms": "Si6–O7", "group": "OH", "length_ang": 1.642, "bond_order": 0.73, "charge": -0.91, "hydrogen_bonds_accepted": 1, "angle_from_the_leaving_atom": 101}, {"atoms": "Si6–O8", "group": "OH", "length_ang": 1.64, "bond_order": 0.75, "charge": -0.91, "hydrogen_bonds_accepted": 0, "angle_from_the_leaving_atom": 94}, {"atoms": "Si6–O9", "group": "OH", "length_ang": 1.639, "bond_order": 0.76, "charge": -0.93, "hydrogen_bonds_accepted": 0, "angle_from_the_leaving_atom": 102}, {"atoms": "Si6–O12", "group": "OH₂", "length_ang": 2.308, "bond_order": 0.2, "charge": -0.75, "hydrogen_bonds_accepted": 0, "angle_from_the_leaving_atom": 176}]}, {"point": "intermediate 1", "what": "an adduct", "molecules": "SiH₅SO₈⁻ + 3 H₂O", "free_energy_at_25_C_kJ_per_mol": {"ωB97M-V": -111.0, "PBE0-D3(BJ)": -106.8, "r²SCAN-D4": -109.2, "LC-ωPBE-D3(BJ)": -107.1, "ωB97M-V in C-PCM": -110.8}, "energy_without_thermal_terms_by_ωB97M-V_kJ_per_mol": -202.8, "centre": "Si6", "centre's_charge": 1.88, "centre's_neighbours": [{"atoms": "Si6–O5", "group": "O(S), which leaves", "length_ang": 1.821, "bond_order": 0.5, "charge": -0.96, "hydrogen_bonds_accepted": 0}, {"atoms": "Si6–O7", "group": "OH", "length_ang": 1.655, "bond_order": 0.73, "charge": -0.93, "hydrogen_bonds_accepted": 0, "angle_from_the_leaving_atom": 95}, {"atoms": "Si6–O8", "group": "OH", "length_ang": 1.656, "bond_order": 0.73, "charge": -0.92, "hydrogen_bonds_accepted": 0, "angle_from_the_leaving_atom": 90}, {"atoms": "Si6–O9", "group": "OH", "length_ang": 1.668, "bond_order": 0.7, "charge": -0.9, "hydrogen_bonds_accepted": 1, "angle_from_the_leaving_atom": 94}, {"atoms": "Si6–O13", "group": "OH₂", "length_ang": 1.881, "bond_order": 0.4, "charge": -0.7, "hydrogen_bonds_accepted": 0, "angle_from_the_leaving_atom": 176}]}, {"point": "saddle 2", "what": "Between the two ends of its descents, Si6–O5 breaks, H22 moves from O12 to O11 and H24 moves from O13 to O12.", "unstable_mode_per_cm": "428i", "that_mode_mostly_changes": ["O11–H22", "O12–H22"], "free_energy_at_25_C_kJ_per_mol": {"ωB97M-V": -98.2, "PBE0-D3(BJ)": -100.2, "r²SCAN-D4": -105.9, "LC-ωPBE-D3(BJ)": -97.6, "ωB97M-V in C-PCM": -93.4}, "energy_without_thermal_terms_by_ωB97M-V_kJ_per_mol": -183.3, "centre": "Si6", "centre's_charge": 1.86, "centre's_neighbours": [{"atoms": "Si6–O5", "group": "O(S), which leaves", "length_ang": 1.964, "bond_order": 0.4, "charge": -0.98, "hydrogen_bonds_accepted": 0}, {"atoms": "Si6–O7", "group": "OH", "length_ang": 1.662, "bond_order": 0.72, "charge": -0.93, "hydrogen_bonds_accepted": 0, "angle_from_the_leaving_atom": 89}, {"atoms": "Si6–O8", "group": "OH", "length_ang": 1.664, "bond_order": 0.72, "charge": -0.92, "hydrogen_bonds_accepted": 0, "angle_from_the_leaving_atom": 85}, {"atoms": "Si6–O9", "group": "OH", "length_ang": 1.681, "bond_order": 0.68, "charge": -0.9, "hydrogen_bonds_accepted": 1, "angle_from_the_leaving_atom": 89}, {"atoms": "Si6–O13", "group": "OH", "length_ang": 1.745, "bond_order": 0.55, "charge": -0.87, "hydrogen_bonds_accepted": 1, "angle_from_the_leaving_atom": 177}], "other_changing_bonds": [{"atoms": "O11–H22", "length_ang": 1.285, "bond_order": 0.36}, {"atoms": "O12–H22", "length_ang": 1.15, "bond_order": 0.48}, {"atoms": "O12–H24", "length_ang": 1.043, "bond_order": 0.62}, {"atoms": "O13–H24", "length_ang": 1.492, "bond_order": 0.21}]}, {"point": "the products' complex", "molecules": "HSO₄⁻ + SiH₄O₄ + 3 H₂O", "free_energy_at_25_C_kJ_per_mol": {"ωB97M-V": -145.2, "PBE0-D3(BJ)": -148.2, "r²SCAN-D4": -148.0, "LC-ωPBE-D3(BJ)": -140.6, "ωB97M-V in C-PCM": -148.8}, "energy_without_thermal_terms_by_ωB97M-V_kJ_per_mol": -229.1, "centre": "Si6", "centre's_charge": 1.94, "centre's_neighbours": [{"atoms": "Si6–O5", "group": "O(S), which leaves", "length_ang": 4.359, "bond_order": 0, "charge": -1.02, "hydrogen_bonds_accepted": 1}, {"atoms": "Si6–O7", "group": "OH", "length_ang": 1.63, "bond_order": 0.76, "charge": -0.94, "hydrogen_bonds_accepted": 0}, {"atoms": "Si6–O8", "group": "OH", "length_ang": 1.639, "bond_order": 0.74, "charge": -0.92, "hydrogen_bonds_accepted": 0}, {"atoms": "Si6–O9", "group": "OH", "length_ang": 1.631, "bond_order": 0.76, "charge": -0.94, "hydrogen_bonds_accepted": 0}, {"atoms": "Si6–O12", "group": "OH", "length_ang": 1.644, "bond_order": 0.73, "charge": -0.92, "hydrogen_bonds_accepted": 1}]}], "barrier": {"at_25_C_kJ_per_mol": {"ωB97M-V": 39.8, "PBE0-D3(BJ)": 44.4, "r²SCAN-D4": 40.5, "LC-ωPBE-D3(BJ)": 39.6, "ωB97M-V in C-PCM": 49.2}, "range_over_the_methods_kJ_per_mol": 9.6, "that_range_as_percent_of_ωB97M-V's_barrier": 24, "by_ωB97M-V_it_runs": "from the reactants' complex to saddle 2", "its_parts_by_ωB97M-V_kJ_per_mol": {"energy_in_a_vacuum": 32.7, "the_continuum": -2.9, "zero_point_energy": -0.4, "thermal_enthalpy": -7.8, "minus_T_times_entropy": 18.1}, "the_same_rise_by_the_structures'_B3LYP-D4_kJ_per_mol": 55.8}, "rates": [{"celsius": 25, "barrier_by_ωB97M-V_kJ_per_mol": 39.8, "log10_of_the_rate_per_second_with_1_mol_per_L_of_etchant": {"ωB97M-V": 5.8, "PBE0-D3(BJ)": 5.0, "r²SCAN-D4": 5.7, "LC-ωPBE-D3(BJ)": 5.9, "ωB97M-V in C-PCM": 4.2}, "log10_of_the_dilute_rate_constant_from_the_separate_reactants_by_ωB97M-V_L_per_mol_s": "so high that the reactants' meeting would limit it"}, {"celsius": 80, "barrier_by_ωB97M-V_kJ_per_mol": 42.7, "log10_of_the_rate_per_second_with_1_mol_per_L_of_etchant": {"ωB97M-V": 6.6, "PBE0-D3(BJ)": 6.2, "r²SCAN-D4": 6.7, "LC-ωPBE-D3(BJ)": 6.9, "ωB97M-V in C-PCM": 5.2}}], "another_path": {"mechanism": "associative: the centre takes a new group, and the bond breaks afterwards", "points": ["the reactants' complex", "saddle 1", "intermediate 1", {"point": "saddle 3", "what": "Between the two ends of its descents, H23 moves from O13 to O12.", "unstable_mode_per_cm": "468i", "that_mode_mostly_changes": ["O13–H23", "O12–H23"], "free_energy_at_25_C_kJ_per_mol": {"ωB97M-V": -102.5, "PBE0-D3(BJ)": -105.0, "r²SCAN-D4": -108.4, "LC-ωPBE-D3(BJ)": -102.0, "ωB97M-V in C-PCM": -100.3}, "energy_without_thermal_terms_by_ωB97M-V_kJ_per_mol": -188.2, "note": "By ωB97M-V, with the thermal terms, it lies under a neighbouring minimum, and so is no barrier from that side.", "centre": "Si6", "centre's_charge": 1.87, "centre's_neighbours": [{"atoms": "Si6–O5", "group": "O(S), which leaves", "length_ang": 1.875, "bond_order": 0.46, "charge": -0.97, "hydrogen_bonds_accepted": 0}, {"atoms": "Si6–O7", "group": "OH", "length_ang": 1.666, "bond_order": 0.72, "charge": -0.92, "hydrogen_bonds_accepted": 0, "angle_from_the_leaving_atom": 87}, {"atoms": "Si6–O8", "group": "OH", "length_ang": 1.675, "bond_order": 0.69, "charge": -0.89, "hydrogen_bonds_accepted": 1, "angle_from_the_leaving_atom": 92}, {"atoms": "Si6–O9", "group": "OH", "length_ang": 1.672, "bond_order": 0.69, "charge": -0.89, "hydrogen_bonds_accepted": 1, "angle_from_the_leaving_atom": 91}, {"atoms": "Si6–O13", "group": "OH", "length_ang": 1.786, "bond_order": 0.5, "charge": -0.79, "hydrogen_bonds_accepted": 1, "angle_from_the_leaving_atom": 175}], "other_changing_bonds": [{"atoms": "O12–H23", "length_ang": 1.173, "bond_order": 0.45}, {"atoms": "O13–H23", "length_ang": 1.245, "bond_order": 0.38}]}, {"point": "intermediate 2", "what": "an adduct", "molecules": "SiH₄SO₈²⁻ + H₃O⁺ + 2 H₂O", "free_energy_at_25_C_kJ_per_mol": {"ωB97M-V": -96.5, "PBE0-D3(BJ)": -98.6, "r²SCAN-D4": -101.7, "LC-ωPBE-D3(BJ)": -95.2, "ωB97M-V in C-PCM": -92.1}, "energy_without_thermal_terms_by_ωB97M-V_kJ_per_mol": -187.9, "centre": "Si6", "centre's_charge": 1.87, "centre's_neighbours": [{"atoms": "Si6–O5", "group": "O(S), which leaves", "length_ang": 1.917, "bond_order": 0.43, "charge": -0.98, "hydrogen_bonds_accepted": 0}, {"atoms": "Si6–O7", "group": "OH", "length_ang": 1.668, "bond_order": 0.71, "charge": -0.92, "hydrogen_bonds_accepted": 0, "angle_from_the_leaving_atom": 85}, {"atoms": "Si6–O8", "group": "OH", "length_ang": 1.678, "bond_order": 0.68, "charge": -0.89, "hydrogen_bonds_accepted": 1, "angle_from_the_leaving_atom": 90}, {"atoms": "Si6–O9", "group": "OH", "length_ang": 1.674, "bond_order": 0.69, "charge": -0.89, "hydrogen_bonds_accepted": 1, "angle_from_the_leaving_atom": 90}, {"atoms": "Si6–O13", "group": "OH", "length_ang": 1.754, "bond_order": 0.54, "charge": -0.85, "hydrogen_bonds_accepted": 1, "angle_from_the_leaving_atom": 175}]}, {"point": "saddle 4", "what": "Between the two ends of its descents, Si6–O5 breaks.", "unstable_mode_per_cm": "142i", "that_mode_mostly_changes": ["O5–Si6"], "free_energy_at_25_C_kJ_per_mol": {"ωB97M-V": -90.4, "PBE0-D3(BJ)": -91.7, "r²SCAN-D4": -94.4, "LC-ωPBE-D3(BJ)": -87.3, "ωB97M-V in C-PCM": -82.9}, "energy_without_thermal_terms_by_ωB97M-V_kJ_per_mol": -182.1, "centre": "Si6", "centre's_charge": 1.89, "centre's_neighbours": [{"atoms": "Si6–O5", "group": "O(S), which leaves", "length_ang": 2.188, "bond_order": 0.28, "charge": -1.01, "hydrogen_bonds_accepted": 0}, {"atoms": "Si6–O7", "group": "OH", "length_ang": 1.657, "bond_order": 0.71, "charge": -0.89, "hydrogen_bonds_accepted": 1, "angle_from_the_leaving_atom": 86}, {"atoms": "Si6–O8", "group": "OH", "length_ang": 1.661, "bond_order": 0.71, "charge": -0.9, "hydrogen_bonds_accepted": 1, "angle_from_the_leaving_atom": 86}, {"atoms": "Si6–O9", "group": "OH", "length_ang": 1.652, "bond_order": 0.74, "charge": -0.92, "hydrogen_bonds_accepted": 0, "angle_from_the_leaving_atom": 80}, {"atoms": "Si6–O13", "group": "OH", "length_ang": 1.71, "bond_order": 0.6, "charge": -0.86, "hydrogen_bonds_accepted": 1, "angle_from_the_leaving_atom": 175}]}, "the products' complex"], "barrier_at_25_C_kJ_per_mol": {"ωB97M-V": 47.7, "PBE0-D3(BJ)": 48.0, "r²SCAN-D4": 43.2, "LC-ωPBE-D3(BJ)": 46.8, "ωB97M-V in C-PCM": 59.7}}, "net_reaction": {"about": "That bond's reaction with the neutral reagent, between separate molecules in the continuum with no explicit water, each at 1 mol/L but for water, which is pure. Against eight measured equilibria, ωB97M-V's net reactions are 28 kJ/mol (109%) too favourable for the four in which HF replaces a borate's OH, and 6 (47%) off on average for the rest.", "smiles": "O + O=S(=O)(O)O[Si](O)(O)O >> O=S(=O)(O)O + O[Si](O)(O)O", "free_energy_at_25_C_kJ_per_mol": {"ωB97M-V": -14.4, "PBE0-D3(BJ)": -14.3, "r²SCAN-D4": -15.1, "LC-ωPBE-D3(BJ)": -12.9, "CCSD(T)": -13.0, "ωB97M-V in C-PCM": -14.3}, "energy_without_thermal_terms_by_ωB97M-V_kJ_per_mol": 3.3}, "starts_in_the_search": 9922, "series": ["Si(OH)₃ bound to a glass's dopant through O, in which what changes is the group that leaves", "Si(OH)₃–OSO₂OH with each etchant"], "structures_ang": {"the separate cluster": ["O 1.312 2.510 -1.358", "S 0.370 1.463 -1.152", "O -0.122 0.714 -2.268", "O -0.828 2.095 -0.358", "O 0.981 0.462 -0.113", "Si 0.271 -0.920 0.569", "O -1.264 -0.393 0.701", "O 0.488 -2.220 -0.358", "O 1.059 -1.242 1.934", "H -1.404 1.381 0.020", "H -2.007 -0.964 0.951", "H 0.078 -2.279 -1.235", "H 1.067 -0.608 2.668"], "the reactants' complex": ["O 0.914 -1.990 -0.875", "S 0.266 -2.136 0.429", "O 1.073 -2.846 1.403", "O -1.103 -2.637 0.312", "O 0.159 -0.656 1.019", "Si -0.967 0.586 0.837", "O -1.568 0.551 -0.670", "O -2.162 0.406 1.915", "O -0.177 1.945 1.222", "O -3.103 -2.101 2.144", "O 2.235 2.295 0.157", "O 2.249 0.253 -1.669", "O -0.035 1.360 -2.700", "H -2.409 -2.481 1.561", "H -1.003 0.858 -1.435", "H -2.571 -0.492 2.045", "H 0.719 2.117 0.814", "H -2.935 -2.481 3.020", "H 2.319 1.567 -0.507", "H 2.305 3.114 -0.356", "H 1.855 -0.595 -1.352", "H 3.035 0.012 -2.182", "H 0.048 2.326 -2.698", "H 0.855 1.024 -2.433"], "saddle 1": ["O 2.878 1.319 -0.094", "S 2.659 0.704 1.220", "O 1.839 1.551 2.095", "O 3.886 0.240 1.844", "O 1.817 -0.606 0.960", "Si 0.129 -0.892 0.717", "O -0.012 -0.632 -0.898", "O 0.204 -2.447 1.235", "O -0.539 0.247 1.688", "O -1.465 1.617 -1.612", "O -3.439 0.914 0.146", "O -2.110 -1.410 0.509", "O 2.235 -0.200 -2.280", "H -0.908 0.835 -1.387", "H 0.833 -0.544 -1.422", "H -0.635 -2.929 1.253", "H -4.276 0.820 -0.334", "H -0.944 2.384 -1.329", "H -2.799 1.278 -0.516", "H 0.130 0.879 2.030", "H -2.652 -0.580 0.405", "H -2.284 -1.918 -0.299", "H 2.812 -0.975 -2.363", "H 2.638 0.348 -1.567"], "intermediate 1": ["O -2.275 0.954 -0.996", "S -1.509 0.679 -2.232", "O -2.358 0.599 -3.409", "O -0.382 1.610 -2.383", "O -0.887 -0.739 -2.045", "Si 0.189 -1.307 -0.690", "O -0.961 -1.107 0.483", "O 0.421 -2.748 -1.471", "O 1.303 -0.083 -0.897", "O -1.244 2.548 1.026", "O 1.367 1.667 1.311", "O 1.528 -0.579 2.772", "O 1.261 -2.027 0.676", "H -1.783 2.331 1.802", "H -1.689 -0.520 0.206", "H 0.014 -2.798 -2.347", "H 1.023 0.589 -1.551", "H -1.616 1.996 0.300", "H 0.442 2.008 1.261", "H 1.450 1.108 0.508", "H 0.765 -0.683 3.361", "H 1.433 0.328 2.365", "H 2.137 -2.354 0.415", "H 1.372 -1.471 1.535"], "saddle 2": ["O -2.244 0.987 -0.944", "S -1.512 0.644 -2.192", "O -2.395 0.625 -3.353", "O -0.348 1.535 -2.372", "O -0.965 -0.779 -2.001", "Si 0.176 -1.424 -0.538", "O -1.054 -1.115 0.534", "O 0.282 -2.822 -1.435", "O 1.256 -0.176 -0.859", "O -1.058 2.409 1.089", "O 1.412 1.423 1.328", "O 1.449 -0.548 2.740", "O 1.139 -2.086 0.757", "H -1.078 3.349 0.850", "H -1.731 -0.503 0.191", "H -0.153 -2.773 -2.298", "H 0.946 0.468 -1.530", "H -1.473 1.939 0.325", "H 0.500 1.837 1.290", "H 1.480 0.926 0.469", "H 0.672 -0.608 3.321", "H 1.408 0.446 2.164", "H 1.969 -2.502 0.485", "H 1.323 -1.252 1.980"], "the products' complex": ["O 1.252 -1.783 -1.594", "S -0.040 -1.207 -2.293", "O 0.041 0.264 -2.179", "O 0.056 -1.667 -3.665", "O -1.202 -1.729 -1.569", "Si -0.794 1.652 1.153", "O -1.582 0.561 2.074", "O -1.099 3.132 1.788", "O -1.336 1.756 -0.382", "O 2.120 1.748 -1.111", "O -1.397 -1.992 1.172", "O 0.802 1.259 1.168", "O 1.308 -1.451 0.942", "H 2.975 1.292 -1.143", "H -1.555 -0.390 1.797", "H -1.004 3.253 2.744", "H -0.896 1.191 -1.062", "H 1.505 1.181 -1.628", "H -1.990 -2.705 1.455", "H -1.439 -1.964 0.189", "H 1.354 1.529 0.382", "H 1.207 -0.484 1.109", "H 0.445 -1.825 1.224", "H 1.269 -1.620 -0.571"], "saddle 3": ["O 1.441 -1.989 1.981", "S 0.642 -1.136 2.884", "O 1.208 0.222 2.987", "O 0.414 -1.753 4.186", "O -0.750 -0.981 2.216", "Si -1.137 -0.288 0.517", "O -2.743 -0.511 0.897", "O -0.379 1.161 0.885", "O -0.192 -1.455 -0.216", "O 1.040 2.664 -0.901", "O 1.192 -1.267 -2.571", "O -0.013 1.069 -2.708", "O -1.638 0.292 -1.096", "H 1.983 2.543 -0.709", "H -2.895 -0.822 1.801", "H 0.161 1.121 1.702", "H 0.423 -1.893 0.409", "H 0.563 2.152 -0.199", "H 2.137 -1.261 -2.354", "H 0.727 -1.401 -1.706", "H 0.568 0.254 -2.797", "H 0.509 1.727 -2.156", "H -0.830 0.706 -1.948", "H -2.432 0.847 -1.103"], "intermediate 2": ["O 1.202 -2.008 2.097", "S 0.424 -1.086 2.950", "O 1.087 0.230 3.064", "O 0.100 -1.665 4.251", "O -0.916 -0.839 2.219", "Si -1.175 -0.134 0.455", "O -2.803 -0.245 0.799", "O -0.320 1.248 0.876", "O -0.277 -1.397 -0.179", "O 1.406 2.477 -0.827", "O 1.307 -1.333 -2.382", "O 0.333 1.038 -2.680", "O -1.535 0.441 -1.162", "H 2.306 2.224 -0.568", "H -2.996 -0.531 1.703", "H 0.165 1.166 1.725", "H 0.268 -1.857 0.495", "H 0.810 2.063 -0.147", "H 1.010 -1.986 -3.034", "H 0.714 -1.452 -1.594", "H 0.813 0.140 -2.708", "H 0.880 1.639 -2.064", "H -0.519 0.813 -2.074", "H -2.282 1.055 -1.214"], "saddle 4": ["O 1.803 -1.613 1.948", "S 1.249 -0.570 2.852", "O 1.761 0.772 2.464", "O 1.525 -0.870 4.259", "O -0.253 -0.549 2.627", "Si -1.133 -0.156 0.663", "O -0.260 -1.468 0.151", "O -0.295 1.277 0.712", "O -2.514 -0.315 1.554", "O 0.760 -1.665 -2.382", "O 0.712 2.388 -1.575", "O -0.482 0.524 -2.863", "O -1.935 0.076 -0.829", "H 1.726 -1.603 -2.322", "H 0.493 -1.713 0.741", "H 0.437 1.306 1.374", "H -2.360 -0.435 2.502", "H 0.436 -1.669 -1.445", "H 1.680 2.327 -1.540", "H 0.393 2.046 -0.700", "H 0.102 -0.319 -2.811", "H 0.082 1.294 -2.483", "H -1.166 0.360 -2.103", "H -2.764 0.575 -0.794"]}, "run_times": ["search by a learned potential (OrbMol-v2) plus a model of solvation (24 atoms): 679 s on 32 vCPUs (AMD EPYC).", "convergence of saddles, with the descents to their ends, by B3LYP-D4 in C-PCM water, in PySCF, 4 runs (24 atoms): 550 to 794 s each on 8 vCPUs (AMD EPYC, Intel Xeon).", "relaxation of the lowest candidates by B3LYP-D4 in C-PCM water, in PySCF, 5 runs (24 atoms): 41 to 486 s each on 8 vCPUs (AMD EPYC).", "vibrations by B3LYP-D4 in C-PCM water, in PySCF, 9 runs (13 to 24 atoms): 125 to 931 s each on 16 vCPUs (AMD EPYC, Intel Xeon).", "search by a learned potential (OrbMol-v2) plus a model of solvation, 2 runs (11 to 13 atoms): 52 to 298 s each on 16 vCPUs (AMD EPYC).", "relaxation of the lowest candidates by B3LYP-D4 in C-PCM water, in PySCF, 5 runs (3 to 13 atoms): 17 to 208 s each on 4 vCPUs (AMD EPYC).", "vibrations by B3LYP-D4 in C-PCM water, in PySCF, 4 runs (3 to 11 atoms): 7 to 101 s each on 4 vCPUs (AMD EPYC).", "search by a learned potential (OrbMol-v2) plus a model of solvation, 3 runs (3 to 9 atoms): 10 to 208 s each on 4 vCPUs (AMD EPYC).", "def2-TZVPD single points in PySCF, in four functionals in SMD water, and in ωB97M-V also in C-PCM and a vacuum, 13 runs (3 to 24 atoms): 18 to 1,229 s each on 4 vCPUs (AMD EPYC, Intel Xeon)."]}